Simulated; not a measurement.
{"formula": "Sr2CoO4", "space_group": "Cmce", "property": "Bader charges", "method": {"name": "r²SCAN+U (U = 2.3 eV on Co), with Bader's analysis of the density", "program": "our DFT code", "known_error": "In our tests on over 100 crystals, our DFT code's and VASP's mean charges of an element differed by 0.01 e in the median, and by about 0.3 e at most, in perchlorates, where our DFT code's match a calculation with all the electrons."}, "notes": ["Sites are numbered by element in the order of the structure's list, and are given only where an element's atoms differ by 0.05 e or more.", "A Bader charge is not an oxidation state: in a salt it's usually smaller, and in an alloy it also counts how the atoms share the space.", "Our own script averages the atoms' charges, and gives any maximum of the density on a bond between two like atoms of a non-metal or metalloid to those atoms.", "The remaining notes are on the crystal's structure and ground state.", "In our tests on oxides, the gap in r²SCAN with a U missed measured ones by 0.5 eV on average, and was about as often too wide as too narrow.", "r²SCAN+U can choose the wrong magnetic order, or give one to a crystal that really has none."], "caution": "The crystal's structure or ground state is in some doubt; see the notes after the results.", "structure": {"cell": {"a": 12.538, "b": 5.415, "c": 5.415}, "sites": [["Sr", "8d", 0.3552, 0, 0], ["Co", "4a", 0, 0, 0], ["O", "8d", 0.1585, 0, 0], ["O", "8f", 0, 0.2301, 0.2301]], "relaxed_in": "r²SCAN+U (U = 2.3 eV on Co)", "starting_structure": "a calculated one from the Alexandria database"}, "values": {"mean_charges_e": {"Sr": 1.6, "Co": 1.73, "O": -1.23}, "charges_of_unlike_sites_e": {"O1": -1.31, "O2": -1.15}, "mean_basin_volumes_Å3": {"Sr": 16.0, "Co": 6.9, "O": 13.2}}, "ground_state": {"method": "r²SCAN+U", "program": "our DFT code", "energy_above_hull_meV_per_atom": 0, "magnetic_order": "ferromagnetic", "kind_of_order_is_decided_in_this_method": false}, "notes_on_the_results": {"notes": ["The remaining notes are on the crystal's structure and ground state.", "The crystal's relaxation began in space group C2/m with 28 atoms in the primitive cell, and ended within 0.03 Å of the higher symmetry of space group Cmce.", "The magnetic order is undecided, since the lowest states are too close to rank with confidence."]}, "run_times": {"this_property": ["Our DFT code, r²SCAN+U single point with Bader charges (28 atoms, 135 k-points, spin-polarised): 44 s on 16 vCPUs (AMD EPYC)."]}}